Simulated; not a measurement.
{"material": "amorphous Fe₇₀B₂₅Nb₅", "nominal_atomic_percent": {"B": 25.0, "Fe": 70.0, "Nb": 5.0}, "how_its_cells_were_made": "The learned potential PET-OMat-S 1.0 cooled 4 melts of about 100 atoms (starting temperature 2400 to 2600 K) at 67 to 73 K/ps, with its pressure corrected to DFT's, to 45% of their starting temperature, and then to 300 K in a few ps. VASP, in r²SCAN at one k-point, with collinear spin from a ferromagnetic start, then relaxed each glass's atoms and volume at 0 K. So fast a quench leaves more disorder than a real glass has, and the composition may really crystallise or unmix.", "cell": "Number 1 of 4. One cell's values scatter about the glass's.", "atoms_in_the_cell": {"B": 25, "Fe": 70, "Nb": 5}, "structure": {"method": "A learned potential's quench, relaxed in r²SCAN by VASP.", "cubic_cell_side_angstrom": 10.152, "positions_angstrom": {"B": [[3.92, 2.78, 1.08], [1.47, 2.11, 3.26], [5.13, 9.38, 8.51], [7.28, 8.01, 5.7], [1.58, 7.98, 0.47], [9.62, 4.56, 4.77], [9.98, 6.36, 8.2], [9.03, 0.49, 4.75], [5.98, 1.66, 3.37], [7.54, 0.91, 7.5], [6.64, 4.08, 10.07], [3.51, 8.36, 4.01], [1.38, 9.26, 1.86], [4.56, 0.46, 9.58], [4.48, 6.52, 1.18], [6.94, 7.43, 4.01], [3.94, 5.51, 8.39], [1.42, 2.76, 7.98], [8.65, 6.38, 0.99], [9.36, 5.51, 6.77], [2.34, 5.44, 5.59], [7.34, 9.01, 0.08], [0.45, 4.19, 0.6], [5.41, 3.32, 3.83], [2.57, 9.13, 7.38]], "Fe": [[9.01, 7.56, 6.9], [5.3, 8.53, 0.28], [6.5, 0.01, 1.73], [3.64, 2.24, 3.14], [9.79, 5.69, 2.75], [8.17, 6.04, 4.85], [5.32, 7.65, 2.74], [10.03, 4.23, 8.46], [2.1, 4.36, 9.43], [1.35, 7.95, 3.55], [3.5, 9.72, 5.67], [8.27, 9.68, 6.27], [4.4, 4.6, 0.09], [9.99, 7.92, 1.67], [1.5, 4.25, 3.87], [4.79, 1.71, 5.25], [3.28, 8.38, 1.82], [4.83, 9.96, 3.67], [6.92, 8.31, 8.09], [3.97, 0.72, 7.64], [4.14, 4.63, 2.47], [1.91, 1.11, 1.45], [8.85, 7.83, 9.65], [9.84, 2.5, 4.47], [0.88, 4.09, 6.26], [8.23, 3.87, 6.39], [5.9, 4.42, 8.11], [7.78, 2.13, 0.72], [2.56, 7.56, 5.85], [8.59, 4.38, 0.72], [3.11, 6.83, 9.8], [8.02, 5.58, 8.86], [5.17, 7.85, 5.27], [0.41, 6.16, 10.11], [1.5, 0.63, 8.0], [2.04, 5.99, 1.7], [2.84, 1.94, 9.6], [5.88, 9.87, 6.52], [5.98, 3.98, 5.72], [8.85, 10.14, 1.03], [5.71, 6.45, 9.3], [0.46, 6.44, 5.23], [6.69, 6.26, 6.74], [6.59, 0.46, 9.25], [4.3, 5.78, 6.32], [0.76, 9.86, 10.11], [9.05, 8.27, 4.12], [2.06, 3.49, 1.6], [6.56, 5.73, 1.36], [1.1, 8.06, 8.37], [0.14, 2.17, 9.78], [8.1, 1.24, 3.02], [5.89, 3.09, 1.77], [4.18, 7.74, 7.73], [4.31, 0.68, 1.38], [7.03, 9.53, 4.13], [1.96, 5.93, 7.65], [9.03, 9.96, 8.55], [9.96, 2.63, 2.0], [7.31, 1.7, 5.31], [7.62, 7.95, 1.94], [0.21, 0.3, 3.2], [2.51, 0.04, 3.5], [3.01, 9.28, 9.47], [3.68, 3.98, 4.84], [5.79, 5.58, 4.02], [7.89, 2.86, 8.65], [5.33, 2.42, 9.63], [3.25, 6.33, 3.9], [6.01, 2.17, 7.29]], "Nb": [[9.64, 1.82, 6.95], [0.64, 9.37, 5.91], [3.62, 3.4, 7.4], [2.07, 1.81, 5.55], [7.77, 3.78, 3.47]]}}, "density": {"method": "The volume that VASP's r²SCAN gave after the learned potential's quench.", "known_error": "Against 31 measured amorphous metals it was 3% high on average, and its root-mean-square error in a change was 9%.", "g_per_cm3": 7.37}}